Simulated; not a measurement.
{"formula": "CeO2", "space_group": "Fm-3m", "property": "point defect", "of": {"defect": "Ta on Ce's site"}, "method": {"name": "r²SCAN supercell at one k-point, searched from several starting structures in PBEsol, corrected for its size, and set against HSE06's band edges, with the energies of the states that are stable or nearly so from a larger supercell of 117 atoms", "program": "VASP 6.6.1, with our DFT code for the band edges and the permittivity, and pydefect 0.10.1 for the correction", "known_error": "Twenty donors' levels were 0.15 eV from measured ones on average, but the seven deeper than 0.1 eV were 0.4 off and the worst 1.4; formation energies were 0.5 eV off for Schottky and Frenkel pairs, nearly all in halides, and a like calculation of neutral oxygen vacancies was 0.8 eV off; those tests had no larger supercell."}, "notes": ["Charges from +2 to −1 were calculated, in a supercell of 60 atoms whose images lie 10.2 Å apart. There, at one mean-value k-point, away from Γ, VASP relaxed nine defect structures with PBEsol, and then, with r²SCAN, the best at each charge that the defect held. A relaxation stops, often at its first step in the second functional, once it is predicted to gain under 4 meV more in the first or 8 meV in the second, and that gain is counted. One that runs out of steps may have up to 50 meV left. The size correction (after Kumagai and Oba) uses a static permittivity of 29.", "Places off the site weren't searched at a charge of +1, and so small an ion may lie lower at one. Only the nearest neighbours are listed, so longer bonds may be left out. HSE06 often makes so wide a gap too narrow, by a few tenths of an eV or, in the widest, by over 2 eV, so levels may lie further from one edge or both than is given, and one just inside the true gap may be missed. The edges' error also passes into the formation energies of charged states, and of those with a shallow or localised carrier.", "The remaining notes are on the crystal's structure and ground state.", "The gap in r²SCAN is typically 20 to 30% too narrow, by our tests."], "caution": "Some of these results are doubtful; see the notes after them.", "values": {"host_band_gap_eV": 3.51, "stable_charges": [1], "further_charges_may_be_stable": true, "transition_levels": [], "formation_energy_with_fermi_level_at_valence_band_top_eV": {"+1": -1.69}, "formation_energy_with_fermi_level_in_mid_gap_eV": 0.07, "growth_for_these_energies": {"favours_the_defect": "most", "chemical_potentials_from_elements_at_0_K_eV": {"Ta": -3.27, "Ce": -4.66}, "in_equilibrium_with": ["solid CeTaO₄ from the Materials Project"]}}, "structure": {"cell": {"a": 5.438}, "sites": [["Ce", "4a", 0, 0, 0], ["O", "8c", 0.25, 0.25, 0.25]], "relaxed_in": "r²SCAN", "starting_structure": "a measured one from the Crystallography Open Database"}, "ground_state": {"method": "r²SCAN", "program": "our DFT code", "energy_above_hull_meV_per_atom": 0, "magnetic_order": "none"}, "notes_on_the_results": {"notes": ["Aligned by the mean electrostatic potential, HSE06's valence-band top lies 0.56 eV below r²SCAN's, and its conduction-band bottom 0.79 eV above r²SCAN's, whose gap is 2.16 eV with the supercell's settings. Unless it is said below, a deep level stays put while those edges move, so its depth changes by that edge's shift.", "With r²SCAN, VASP also relaxed the states that are stable or nearly so in a larger supercell, of 117 atoms whose images lie 12.8 Å apart, and corrected them likewise. That changed their energies by +0.09 eV at +2, +0.05 eV at +1 and +0.06 eV at 0 with the electron trapped. The results include those changes, while the structures, the relaxation that follows a capture and any other state's energy are the first cell's. Counting from the valence-band top, the first cell alone gave (+2/+1) at 0.59 eV; (+1/0) at 3.12 eV. Not all of that is settled.", "It isn't known whether the defect can turn negative.", "At a charge of +1, it has 7 O at 1.94 to 2.52 Å, where Ce had 8 O at 2.35 Å (of which 1 O is now 2.61 Å away). At a charge of +2, with one unpaired electron and 46% of the atoms' spin on one O, it has 6 O at 1.94 to 2.33 Å, where Ce had 8 O at 2.35 Å (of which 2 O are now 2.57 to 2.71 Å away). At a charge of 0 the defect has the localised electron. 92% of its orbital is on one Ce. The Ce's 8 bonds to O, of 2.28 to 2.58 Å, lengthen by between 0.03 and 0.10 Å.", "The following capture's numbers are only for information, and aren't settled, since the energy of one of its two charges isn't. At a charge of +2 the defect can capture an electron from the conduction-band bottom, which frees 2.96 eV. The atoms then move, by 2.8 amu^½ Å in mass-weighted distance, and give 0.66 eV to phonons, so the emission peaks at 2.31 eV. Of that relaxation, 0.16 eV is the correction for the cell's size, mostly for the ions' polarisation beyond it. The motion and its forces are only those within the cell. By the forces that set off that motion, the phonons' mean energy is 45 meV, and so the Huang–Rhys factor is 14. That makes the band 0.41 eV wide at half its height in the cold, and 0.48 eV at 300 K. The two states' parabolas cross 2.0 eV up, which is the classical barrier to capture without light. Any error in HSE06's gap passes into these energies.", "Where Ta has a partly filled d or f shell, its levels are less sure, since r²SCAN misplaces such a shell. Much of the conduction-band bottom lies on Ce, whose 4f levels r²SCAN misplaces, so the defect's levels are less sure than usual. At a charge of −1 the extra electrons spread widely from each of the search's usual starting structures that settled in PBEsol, whose conduction band lies too low. A DX centre isn't ruled out.", "At a charge of +2 the last hole lies on the host, is repelled by the defect, and is bound by less than the valence-band top moves from r²SCAN to HSE06, so that charge isn't counted. An electron traps itself beside it by 0.39 eV, and in the perfect crystal by 0.26 eV, so the defect hardly binds it, and the energy and levels at a charge of 0 aren't counted. Whether a charge more positive than +1 is stable isn't known, since that turns on an energy that this method can't give.", "These numbers aren't settled, and are only for information. With the Fermi level at the valence-band top, the formation energy came out at −2.24 eV at a charge of +2 and 1.43 eV at 0. A localised carrier's energy is from an orbital of the distorted cell without it, and moves with its band edge from r²SCAN to HSE06. Counted from the valence-band top, the runs put the level (+2/+1) at 0.55 eV and the level (+1/0) at 3.12 eV.", "O₂ is taken as no richer than at 1000 K and 1 bar, and all else is at 0 K. With the Fermi level less than 1.69 eV above the valence-band top its energy is below zero, so it would form until it had pushed the Fermi level back."]}, "run_times": {"this_property": ["Our DFT code, r²SCAN single point (3 atoms, 6×6×6 k-mesh): 2 s on 4 vCPUs (AMD EPYC).", "Our DFT code, HSE06 single point with band energies (3 atoms, 6×6×6 k-mesh, bands at 4 k-points): 15 s on 16 vCPUs (AMD EPYC).", "Our DFT code, r²SCAN single point with band energies (3 atoms, 432 k-points, bands at 4 k-points): 3 s on 4 vCPUs (AMD EPYC).", "Our DFT code, r²SCAN DFPT Γ-point phonons, permittivity and Born charges with their ground state (3 atoms, 7×7×7 k-mesh, 8×8×8 k-mesh for the field's response in a reduced basis, 12×12×12 k-mesh for the sum of the electric susceptibility): 41 s on 4 vCPUs (AMD EPYC).", "pydefect, finite-size charge corrections, 19 runs: 2 to 3 s each on 4 vCPUs, summing to 40 s.", "Its runs, timed or not, include those on the perfect crystal, and any on an element, but not those behind its hull of competing phases."]}}